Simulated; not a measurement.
{"formula": "ZnGaSnSb3", "space_group": "Imm2", "property": "Mössbauer parameters", "of": {"nucleus": "119Sn"}, "method": {"name": "r²SCAN+rVV10", "program": "dft", "known_error": "In our tests its isomer shifts missed 27 measured ones by 0.12 mm/s on average, and its splittings were typically a quarter off, and too large for tin(II)."}, "notes": ["The parameters are for atoms at rest. Velocities are for the γ ray of 23.87 keV. The splitting has the sign of eQVzz, for the excited level's tabulated quadrupole moment Q of −132 mb (Stone, IAEA, INDC(NDS)-0833, 2021).", "The isomer shift is against CaSnO₃ or SnO₂, from the density at the nucleus by a straight line that is fitted to the measured shifts of 27 sites. How well it ranks similar crystals hasn't been tested.", "Spin–orbit coupling is left out, which can move the gradients at and beside Sn and Sb. In our tests it moved some heavy elements' by next to nothing, and Bi's in Bi₂Se₃ by over half."], "caution": "The crystal's structure or ground state is in some doubt; see the notes after the results.", "structure": {"cell": {"a": 4.409, "b": 4.43, "c": 18.604}, "sites": [["Zn", "2a", 0, 0, 0], ["Ga", "2a", 0, 0, 0.3469], ["Sn", "2a", 0, 0, 0.6698], ["Sb", "2b", 0, 0.5, 0.265], ["Sb", "2b", 0, 0.5, 0.5769], ["Sb", "2b", 0, 0.5, 0.9253]], "relaxed_in": "r²SCAN+rVV10", "starting_structure": "a calculated one, made by putting other elements into a structure from the Materials Project or the Crystallography Open Database and relaxing it with the learned potential PET-OMat"}, "values": {"sites": {"Sn": {"isomer_shift_mm_per_s": 1.99, "quadrupole_splitting_mm_per_s": -0.41, "Vzz_1e21_V_per_m2": 4.67, "asymmetry": 0.54, "Vzz_axis": "along a"}}}, "ground_state": {"method": "r²SCAN+rVV10", "program": "dft", "energy_above_hull_meV_per_atom": 32, "magnetic_order": "none"}, "notes_on_the_results": {"notes": ["By Löwdin's projections, Sn's valence shell holds 1.40 s and 2.44 p electrons, of which the p orbital along the axis of Vzz holds 0.80 electrons, and the two across it 0.82 each on average. These counts move charge from anions to cations, so they compare only between sites with like neighbours, and to about 0.03 electron. In our tests an imbalance of under 0.2 electron followed the gradient poorly. In a few test crystals an s electron was worth about +3.6 mm/s of shift, and a p electron −0.4.", "The remaining notes are on the crystal's structure and ground state.", "The ground state's bands, in r²SCAN+rVV10, touch or overlap only slightly, and that functional can close a real gap."]}, "run_times": {"this_property": ["r²SCAN+rVV10 single point with electric field gradients, 2 runs (6 atoms): 15 s (1,125 k-points) and 26 s (2,352 k-points) on 16 vCPUs (AMD EPYC).", "r²SCAN+rVV10 single point (6 atoms, 512 k-points): 42 s on 4 vCPUs (AMD EPYC).", "Together these used 14 vCPU-minutes."]}}